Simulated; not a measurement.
{"formula": "TaFeRhPt", "space_group": "Pmmm", "property": "magnetic moments under pressure", "method": {"name": "r²SCAN, from cells of slightly less and more volume with the shape and atoms relaxed, at 0 K", "program": "dft", "known_error": "In our tests of r²SCAN on three strongly magnetic metals, the net moment's fall with pressure was within 12% of the measured one in two of them, but three times too small in YFe₂, and in 29 crystals whose d ln m/d ln V was 1 or more, another meta-GGA found no magnetic order in half, and typically differed by a factor of two in the rest."}, "notes": ["The values leave out spin–orbit coupling.", "The remaining notes are on the crystal's structure and ground state.", "r²SCAN puts the magnetic metals Cr, Fe and Co too low in energy beside many of their compounds, so one that has been made can seem unstable, most of all where that element is among its competing phases.", "r²SCAN can give a metal moments that are too large, or that the real one lacks, and can choose the wrong order."], "values": {"log_moment_slope_with_log_volume": 1.21, "hydrostatic_bulk_modulus_GPa": 246}, "structure": {"cell": {"a": 3.817, "b": 3.831, "c": 3.943}, "sites": [["Ta", "1a", 0, 0, 0], ["Fe", "1d", 0.5, 0, 0.5], ["Rh", "1f", 0.5, 0.5, 0], ["Pt", "1g", 0, 0.5, 0.5]], "relaxed_in": "r²SCAN", "starting_structure": "a calculated one from the Alexandria database"}, "ground_state": {"method": "r²SCAN", "program": "dft", "energy_above_hull_meV_per_atom": 16, "magnetic_order": "ferromagnetic"}, "notes_on_the_results": {"notes": ["With 2% less and more volume (steps of 0.02 in ln V), and the shape and atoms relaxed, in the same magnetic order, the pressure changes by +5.17 and −4.66 GPa, which is a bulk modulus of 246 GPa. Each 1% of volume changes a by 0.37%, b by 0.29% and c by 0.34%.", "The integral of the spin density's size, which is 0.94 μB per atom, changes by −2.39% when squeezed and by +2.46% when stretched, so d ln m/d ln V is 1.21. The net moment changes by −0.011 and +0.015 μB per formula unit."]}, "run_times": {"this_property": ["r²SCAN relaxation in a fixed cell, 6 runs (4 atoms, 3,456 k-points, spin-polarised, 1 step): 14 to 18 s each on 16 vCPUs (AMD EPYC), summing to 98 s."]}}